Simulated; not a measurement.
{"formula": "C9H14O5", "space_group": "P2_1", "property": "band gap", "method": {"name": "HSE06, without phonons or spin–orbit coupling, but for the values that name the coupling", "program": "dft", "known_error": "In our tests on crystals of molecules or rare-gas atoms, HSE06's gap was 2 to 4.6 eV narrower than our G₀W₀'s and 3.8 narrower than one measured band gap, though 0.3 above one edge of absorption."}, "notes": ["HSE06's band edges were sought on its k-mesh, at points where the ground state's bands lie at or near their edges, and where its own levels pointed to a narrower gap. So a place that symmetry doesn't fix is usually taken from those bands, and is only rough.", "Coordinates of k are in the reciprocal axes of the conventional cell."], "structure": {"cell": {"a": 8.191, "b": 5.864, "c": 10.33, "beta": 110.66}, "sites": [["C", "2a", -0.0002, 0, 0.2575], ["C", "2a", 0.0989, 0.4897, 0.6442], ["C", "2a", 0.1527, 0.0904, 0.9022], ["C", "2a", 0.2372, 0.3252, 0.9179], ["C", "2a", 0.2548, 0.3274, 0.6906], ["C", "2a", 0.3327, 0.6851, 0.6251], ["C", "2a", 0.3568, 0.3704, 0.0644], ["C", "2a", 0.3732, 0.4302, 0.6204], ["C", "2a", 0.4349, 0.8791, 0.3151], ["H", "2a", 0.0108, 0.4497, 0.5397], ["H", "2a", 0.079, 0.1544, 0.2759], ["H", "2a", 0.0878, 0.8526, 0.2787], ["H", "2a", 0.072, 0.0797, 0.9665], ["H", "2a", 0.0712, 0.0506, 0.7958], ["H", "2a", 0.2202, 0.1514, 0.6576], ["H", "2a", 0.254, 0.9599, 0.9354], ["H", "2a", 0.2841, 0.3574, 0.1345], ["H", "2a", 0.3653, 0.9778, 0.3686], ["H", "2a", 0.3982, 0.3592, 0.4429], ["H", "2a", 0.413, 0.5406, 0.0725], ["H", "2a", 0.3855, 0.9242, 0.2059], ["H", "2a", 0.4122, 0.6981, 0.3254], ["H", "2a", 0.4617, 0.2447, 0.094], ["O", "2a", 0.1124, 0.5047, 0.8828], ["O", "2a", 0.1772, 0.7129, 0.638], ["O", "2a", 0.3016, 0.37, 0.4775], ["O", "2a", 0.3449, 0.346, 0.8352], ["O", "2a", 0.418, 0.8469, 0.6127]], "relaxed_in": "r²SCAN+rVV10", "starting_structure": "a measured one from the Crystallography Open Database"}, "values": {"band_gap_eV": 6.16, "gap_type": "indirect, but nearly direct", "valence_top_at": "zone-boundary point k = (0, 0, 0.5)", "conduction_bottom_at": "near k = (0, 0.39, 0.5)", "least_direct_gap_eV": 6.17, "least_direct_gap_at": "near k = (0, 0.39, 0.5)", "band_gap_with_spin_orbit_eV": 6.16}, "ground_state": {"method": "r²SCAN+rVV10", "program": "dft", "energy_above_hull_meV_per_atom": 190, "band_gap_eV": 4.8, "magnetic_order": "none"}, "notes_on_the_results": {"notes": ["Spin–orbit coupling doesn't change the gap in r²SCAN on this structure, and so is taken not to change HSE06's.", "The remaining notes are on the crystal's structure and ground state.", "Its volume ends 6% smaller than in the measured structure from which it began. The calculation leaves out thermal and zero-point expansion."]}, "run_times": {"this_property": ["HSE06 single point with band energies (56 atoms, 12 k-points, bands at 11 k-points): 41 s on 16 vCPUs (Intel Xeon).", "r²SCAN single point, 2 runs (56 atoms): 8 s (24 k-points) and 18 s (96 k-points) on 16 vCPUs (AMD EPYC).", "r²SCAN single point with band energies, 2 runs (56 atoms, 24 k-points): 24 s (bands at 58 k-points) and 34 s (bands at 63 k-points) on 16 vCPUs.", "r²SCAN+SOC single point with band energies (56 atoms, 24 k-points, with a search for the band edges over many further k-points): 1.9 min on 16 vCPUs (AMD EPYC).", "Together these used 63 vCPU-minutes.", "Of these, the runs added for a study of the band edges with spin–orbit coupling (methods run: r²SCAN, r²SCAN+SOC) used 52 vCPU-minutes.", "A calculation may also rest on runs that weren't added for it."]}}